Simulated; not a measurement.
{"formula": "Ca2Pd3ZnSi4", "space_group": "P-4m2", "property": "relaxed structure and formation energy", "method": {"name": "r²SCAN", "program": "dft", "known_error": "On alloys and other crystals with few anions or none in our tests, it missed measured formation enthalpies by 0.05 eV per atom and volumes by 1.5% on average. Its competing phases and elements may have used any of our builds. Put on one zero, their energies agreed within 0.13 meV per atom in nine of ten, but about one magnetic run in fifty ended in another state."}, "notes": ["A learned potential took the relaxation's first steps, and DFT finished it. No distortion of lower symmetry was looked for, except any that an order of spins or orbitals brings, so the crystal may be unstable against one.", "The hull is built from a list of measured and predicted phases of these elements, in the same method. Most of those were relaxed by a learned potential and then loosely by DFT, which in a few left the potential's cell as it was.", "In our tests the cohesive energies of 22 transition metals missed by 0.4 eV per atom on average, and a compound carries its elements' errors in proportion.", "The states at the Fermi level are averaged over about 0.1 eV.", "A label such as Pd1 counts that element's sites, in the structure's order.", "Our list of phases has no other structure of this formula, so none was compared."], "values": {"formation_energy_eV_per_atom": -0.661, "energy_above_hull_meV_per_atom": 53, "cohesive_energy_eV_per_atom": 4.32, "band_gap_eV": 0.0, "states_at_fermi_level_per_eV_per_atom": 0.35, "unenhanced_sommerfeld_coefficient_mJ_per_K2_per_mol_of_atoms": 0.84, "density_g_per_cm3": 5.49, "volume_Å3_per_atom": 17.46, "magnetic_order": "none", "dimensions_of_bonding": 3, "is_polar": false, "nearest_neighbours_Å": {"Pd–Si": 2.42, "Zn–Si": 2.49, "Ca–Si": 3.15}, "neighbours": {"Ca": "8 Si (4 at 3.15 and 4 at 3.28 Å), 6 Pd (4 at 3.19 and 2 at 3.28 Å) and 2 Zn at 3.28 Å [1 more Si at 3.94 Å]", "Pd1": "4 Si at 2.49 Å, 4 Zn at 2.93 Å and 4 Ca at 3.28 Å", "Pd2": "5 Si (1 at 2.42 and 4 at 2.43 Å) and 4 Ca at 3.19 Å", "Zn": "4 Si at 2.49 Å, 4 Pd at 2.93 Å and 4 Ca at 3.28 Å", "Si1 and Si2": "4 Pd at 2.43 Å, 4 Si at 2.93 Å and 4 Ca at 3.28 Å", "Si3": "3 Pd (1 at 2.42 and 2 at 2.49 Å), 2 Zn at 2.49 Å and 4 Ca at 3.15 Å"}, "shortest_distances_of_other_pairs_Å": {"Pd–Pd": 3.88}, "lowest_mixture_of_other_formulas": [{"formula": "CaPd2Si2", "space_group": "I4/mmm", "share_of_atoms": 0.5, "formation_energy_eV_per_atom": -0.815, "structure_is_from": "the Materials Project"}, {"formula": "CaPdZnSi2", "space_group": "I-4m2", "share_of_atoms": 0.5, "formation_energy_eV_per_atom": -0.614, "structure_is_from": "OQMD"}], "energy_above_that_mixture_meV_per_atom": 53}, "structure": {"cell": {"a": 4.141, "c": 10.178}, "sites": [["Ca", "2g", 0, 0.5, 0.25], ["Pd", "1a", 0, 0, 0], ["Pd", "2g", 0, 0.5, 0.6253], ["Zn", "1b", 0.5, 0.5, 0], ["Si", "1c", 0.5, 0.5, 0.5], ["Si", "1d", 0, 0, 0.5], ["Si", "2g", 0, 0.5, 0.8633]], "relaxed_in": "r²SCAN", "before_relaxation": {"source": "a calculated one from the Alexandria database", "space_group": "P-4m2", "cell": {"a": 4.151, "c": 10.315}, "sites": [["Ca", "2g", 0, 0.5, 0.2498], ["Pd", "1a", 0, 0, 0], ["Pd", "2g", 0, 0.5, 0.6265], ["Zn", "1b", 0.5, 0.5, 0], ["Si", "1c", 0.5, 0.5, 0.5], ["Si", "1d", 0, 0, 0.5], ["Si", "2g", 0, 0.5, 0.8624]]}}, "notes_on_the_results": {"notes": ["The formation energy is relative to fcc Ca, fcc Pd (ferromagnetic in r²SCAN, unlike the real metal; the moments lower that metal by about 10 meV per Pd atom), hcp Zn and diamond Si.", "No lower state came from starting with parallel spins."]}, "run_times": {"relaxation_and_ground_state": ["The learned potential PET-MAD, first guess at the structure, which DFT may not use (10 atoms): 12 s on 4 vCPUs (AMD EPYC).", "r²SCAN single point, 5 runs (10 atoms): from 9 s (196 k-points, light settings) to 20 s (196 k-points, spin-polarised, light settings) on 4 vCPUs (AMD EPYC), summing to 79 s.", "r²SCAN relaxation, 2 runs (10 atoms): 12 s (256 k-points, 5 steps) and 12 s (486 k-points, 4 steps) on 16 vCPUs (AMD EPYC).", "r²SCAN single point with band energies (10 atoms, 256 k-points, bands at 126 k-points): 11 s on 16 vCPUs (AMD EPYC).", "Together these used 15 vCPU-minutes."]}}